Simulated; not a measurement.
{"film": "amorphous InGaZnO₄ of low density (4.75 g/cm³)", "defect": "none", "method": "Plane-wave PAW DFT in VASP 6.6.1, with the potentials In_d, Ga_d_GW, Zn, O and H, at 450 eV, in a periodic amorphous cell of about 72 metal atoms, made self-consistent at the one k-point (¼, ¼, ¼). Each run begins with a rough one in PBEsol, which in a charged cell gives a BRMIX warning, as it starts from neutral atoms. Every run is a single point at a structure that r²SCAN relaxed in our DFT code, in a cell that a learned potential had quenched. r²SCAN and LAK are meta-GGAs, and HSE06 is a screened hybrid. A quadrupole coupling, as NMR sees it, is C_Q = eQV_zz/h, where V_zz is the largest principal value in size of the electric field gradient at the nucleus, with the atoms at rest and no spin. η is that tensor's asymmetry, from 0 to 1, and near 1 the sign of C_Q means little. Q is 2.85783 for ²H, −25.58 for ¹⁷O, 772 for ¹¹⁵In, 107 for ⁷¹Ga and 122 for ⁶⁷Zn, in mb (Pyykkö, Mol. Phys. 116, 1328, 2018), the last good to 8%. The cores are frozen, so their polarisation is left out. Semicore r²SCAN frees the s and p shells under the metals' d shells, with their _sv_GW potentials at 520 eV. In, Ga and Zn count as bonded to O within 2.65, 2.35 and 2.5 Å, and to H within 2.45, 2.2 and 2.25, and H to O within 1.3.", "film's_making": "The film is modelled by 8 cubic, periodic and stoichiometric cells of 168 atoms, with no surface and no hydrogen of their own. A learned potential cooled each from a melt, at 10 K/ps from 1,900 to 700 K, in a swollen box that it then released, which left it less dense, with wider voids. r²SCAN relaxed the cells to zero pressure, though a cube keeps a shear stress of about 1 GPa, and aged them: it put a vacancy (neutral, and +2) or a proton at each O, or a hydride beside each metal atom, relaxed, undid that and relaxed again, and kept any form that was over 0.04 eV lower with no O–O or metal–metal bond. A wider search can still find lower ones. A sputtered or ALD film isn't made so, and its structure may differ.", "known_errors": "Against PySCF's r²SCAN with all electrons in 11 small molecules, the gradients at In, Ga and Zn were on average 10 to 12% too small with the usual potentials, and 2 to 4% with semicore ones, which free the next s and p shells. With either they were about 4% too small at O, and 3% too large at H. In four cells of amorphous InGaZnO₄, semicore potentials raised In's by 10%, Ga's by 9% and Zn's by 4%. No value here is corrected for that. In five defects' cells with the usual potentials, a cutoff of 600 eV or four k-points moved an element's in r²SCAN by under 1% on average. No larger cell was tried, and no second code has repeated a film.", "lab_check": "Against seven measured couplings of Zn, Ga and O in crystalline oxides and hydroxides, r²SCAN's median miss was 20%, which misses our bar of 15%, LAK's 20% and HSE06's 18%. r²SCAN's were 20 to 26% too small at three Ga, 43% at the one Zn, and up to 17% too large at three O. With semicore potentials, which we tried afterwards, its median miss was 18%. We found none at In or H, or in a film.", "series": "Quadrupole couplings: perfect cells of amorphous InGaZnO₄ of low density (4.75 g/cm³)", "cell": {"name": "cell 5", "atoms": "In24 Ga24 Zn24 O96", "side_Å": 13.77, "film's_density_g/cm³": 4.75}, "¹¹⁵In": {"columns": "the atom (and its neighbours), its shortest and longest bonds in Å, C_Q in MHz in r²SCAN, LAK, HSE06 and semicore r²SCAN, and η in r²SCAN", "rows": ["0 (6 O) 2.12 2.41 135 134 141 141 0.80", "1 (5 O) 2.09 2.16 328 322 346 371 0.43", "2 (5 O) 2.08 2.44 -331 -330 -356 -361 0.56", "3 (5 O) 2.07 2.23 412 404 437 461 0.75", "4 (5 O) 2.07 2.17 115 111 121 124 0.34", "5 (5 O) 2.06 2.22 -176 -173 -186 -190 0.69", "6 (5 O) 2.08 2.23 328 323 349 368 0.24", "7 (5 O) 2.05 2.31 -267 -261 -284 -286 0.79", "8 (6 O) 2.07 2.62 358 355 377 383 0.49", "9 (5 O) 2.07 2.30 -209 -206 -223 -234 0.73", "10 (5 O) 2.06 2.33 -157 -156 163 -170 0.98", "11 (5 O) 2.00 2.27 -317 -314 -337 -341 0.06", "12 (5 O) 2.07 2.25 111 108 118 122 0.48", "13 (5 O) 2.08 2.18 -210 -207 -221 -220 0.66", "14 (5 O) 2.05 2.20 225 222 239 244 0.61", "15 (6 O) 2.07 2.31 220 216 232 231 0.59", "16 (5 O) 2.00 2.25 -211 -208 -223 -225 0.96", "17 (5 O) 2.01 2.42 287 283 302 304 0.78", "18 (5 O) 2.06 2.40 162 159 174 179 0.26", "19 (5 O) 2.07 2.37 253 247 268 281 0.62", "20 (5 O) 2.05 2.24 231 228 242 249 0.94", "21 (5 O) 2.04 2.22 140 139 150 152 0.68", "22 (5 O) 2.13 2.16 215 214 229 235 0.67", "23 (5 O) 2.06 2.20 180 178 187 196 0.96"], "mean_size_of_C_Q_MHz": {"all": {"r²SCAN": 232, "LAK": 229, "HSE06": 246, "semicore r²SCAN": 253}, "the 21 with 5 O": {"r²SCAN": 232, "LAK": 228, "HSE06": 245, "semicore r²SCAN": 253}, "the 3 with 6 O": {"r²SCAN": 237, "LAK": 235, "HSE06": 250, "semicore r²SCAN": 252}}}, "⁷¹Ga": {"columns": "the atom (and its neighbours), its shortest and longest bonds in Å, C_Q in MHz in r²SCAN, LAK, HSE06 and semicore r²SCAN, and η in r²SCAN", "rows": ["24 (4 O) 1.83 1.87 7.7 7.7 8.1 8.4 0.20", "25 (4 O) 1.85 1.88 5.7 5.7 5.9 6.5 0.41", "26 (4 O) 1.82 1.89 14.4 14.5 15.0 15.8 0.33", "27 (4 O) 1.80 1.93 -22.9 -22.9 -24.0 24.5 0.96", "28 (4 O) 1.81 1.90 18.8 18.7 19.4 20.1 0.33", "29 (4 O) 1.81 1.86 14.7 14.6 15.2 16.0 0.39", "30 (4 O) 1.82 1.89 22.8 22.8 23.8 24.3 0.66", "31 (4 O) 1.84 1.95 35.4 35.3 36.6 38.8 0.16", "32 (5 O) 1.90 2.17 -15.5 -15.8 -16.3 -17.2 0.22", "33 (4 O) 1.82 1.87 -12.8 -12.7 -13.2 -13.8 0.89", "34 (4 O) 1.82 1.88 15.0 14.9 15.4 16.2 0.87", "35 (4 O) 1.84 1.92 24.7 25.0 25.8 26.5 0.82", "36 (4 O) 1.79 1.94 22.6 22.6 23.4 24.7 0.92", "37 (4 O) 1.84 1.90 22.7 22.5 23.4 24.3 0.52", "38 (4 O) 1.78 1.92 -21.5 -21.6 -22.5 -23.0 0.46", "39 (5 O) 1.84 2.07 -9.8 -9.8 -10.3 -10.5 0.22", "40 (4 O) 1.76 1.89 -26.2 -26.4 -27.5 28.1 0.99", "41 (4 O) 1.82 1.87 -5.2 -5.2 -5.3 -5.5 0.38", "42 (5 O) 1.85 2.03 -12.3 -12.4 -12.9 -13.4 0.48", "43 (4 O) 1.83 1.87 -10.0 -10.0 -10.5 -11.3 0.49", "44 (4 O) 1.81 1.91 12.5 12.6 12.9 13.4 0.52", "45 (4 O) 1.81 1.88 16.9 16.8 17.5 18.5 0.82", "46 (5 O) 1.90 1.99 11.4 11.4 11.7 11.9 0.62", "47 (4 O) 1.83 1.88 -20.5 -20.3 -21.4 -22.5 0.48"], "mean_size_of_C_Q_MHz": {"all": {"r²SCAN": 16.8, "LAK": 16.8, "HSE06": 17.4, "semicore r²SCAN": 18.1}, "the 20 with 4 O": {"r²SCAN": 17.7, "LAK": 17.6, "HSE06": 18.3, "semicore r²SCAN": 19.1}, "the 4 with 5 O": {"r²SCAN": 12.3, "LAK": 12.3, "HSE06": 12.8, "semicore r²SCAN": 13.3}}}, "⁶⁷Zn": {"columns": "the atom (and its neighbours), its shortest and longest bonds in Å, C_Q in MHz in r²SCAN, LAK, HSE06 and semicore r²SCAN, and η in r²SCAN", "rows": ["48 (4 O) 1.88 2.27 -31.0 -31.2 -32.5 -31.6 0.88", "49 (4 O) 1.91 2.06 -18.9 -19.1 -19.8 -20.8 0.63", "50 (4 O) 1.90 1.99 18.2 18.4 18.6 18.0 0.92", "51 (4 O) 1.89 2.06 25.6 26.1 26.1 26.5 0.21", "52 (4 O) 1.90 2.13 22.4 23.0 23.1 22.7 0.65", "53 (4 O) 1.90 2.07 -22.1 -22.3 -23.1 -23.0 0.75", "54 (4 O) 1.89 2.04 20.7 21.2 21.2 20.7 0.78", "55 (4 O) 1.90 2.22 22.8 23.0 -23.4 23.8 0.98", "56 (4 O) 1.86 2.13 -39.7 -39.8 -41.8 -41.0 0.71", "57 (4 O) 1.89 1.96 9.8 10.0 10.3 9.6 0.42", "58 (4 O) 1.89 2.05 -23.4 -23.5 -24.4 -23.4 0.33", "59 (4 O) 1.95 2.00 18.8 19.2 19.1 19.8 0.41", "60 (4 O) 1.92 2.02 -5.9 -5.9 -6.2 5.6 0.87", "61 (4 O) 1.95 2.09 22.9 23.2 23.1 24.2 0.28", "62 (4 O) 1.89 2.10 -26.1 -26.3 -27.5 -27.8 0.87", "63 (4 O) 1.89 2.05 23.5 23.8 23.9 24.5 0.89", "64 (4 O) 1.87 2.05 26.8 27.4 27.5 27.6 0.65", "65 (4 O) 1.94 2.12 23.9 24.4 24.3 25.1 0.47", "66 (3 O) 1.84 1.98 48.9 49.5 50.0 50.4 0.67", "67 (4 O) 1.92 2.04 30.3 30.7 30.6 31.7 0.62", "68 (4 O) 1.94 2.01 -14.2 -14.4 -14.8 -15.0 0.81", "69 (4 O) 1.82 2.04 -29.3 -29.3 -30.9 -29.2 0.18", "70 (4 O) 1.92 2.14 23.0 23.5 23.7 23.8 0.24", "71 (4 O) 1.97 2.02 29.4 29.9 29.7 30.9 0.05"], "mean_size_of_C_Q_MHz": {"all": {"r²SCAN": 24.1, "LAK": 24.4, "HSE06": 24.8, "semicore r²SCAN": 24.9}, "the 23 with 4 O": {"r²SCAN": 23.0, "LAK": 23.3, "HSE06": 23.7, "semicore r²SCAN": 23.8}}}, "¹⁷O": {"columns": "the atom (and its neighbours), its shortest and longest bonds in Å, C_Q in MHz in r²SCAN, LAK, HSE06 and semicore r²SCAN, and η in r²SCAN", "rows": ["72 (In2Ga2) 1.86 2.19 -2.32 -2.12 -2.43 -2.31 0.92", "73 (GaZn2) 1.82 1.96 -4.95 -4.69 -5.09 -4.94 0.81", "74 (In2Zn) 1.94 2.09 4.09 3.93 4.16 4.08 0.78", "75 (InGaZn2) 1.97 2.23 -2.11 -1.93 -2.22 -2.11 0.46", "76 (GaZn2) 1.81 1.92 6.11 5.60 6.25 6.10 0.17", "77 (InGaZn) 1.86 2.09 5.48 5.01 5.70 5.49 0.09", "78 (Ga2Zn) 1.81 1.98 5.29 4.92 5.43 5.30 0.53", "79 (In2Zn2) 1.99 2.40 2.85 2.54 2.98 2.81 0.55", "80 (In3Zn) 2.04 2.20 -1.05 -0.94 -1.19 -1.06 0.07", "81 (Ga2Zn) 1.81 1.96 4.93 4.56 5.15 4.94 0.96", "82 (InZn2) 1.82 2.06 3.64 3.33 3.84 3.64 0.76", "83 (In2Zn) 2.03 2.13 4.00 3.73 4.22 3.98 0.55", "84 (Ga2Zn) 1.91 2.04 3.91 3.70 4.10 3.92 0.72", "85 (In3Zn) 2.09 2.23 -1.91 -1.81 2.13 1.89 0.99", "86 (In2Ga) 1.82 2.11 5.26 4.69 5.52 5.23 0.53", "87 (In2GaZn) 2.00 2.17 1.90 1.71 2.02 1.90 0.88", "88 (InGa2) 1.84 2.14 2.85 2.70 2.97 2.85 0.72", "89 (InGaZn) 1.81 2.16 -3.65 -3.44 -3.73 -3.67 0.92", "90 (In2Ga) 1.87 2.12 5.18 4.78 5.39 5.18 0.27", "91 (Ga2Zn) 1.83 1.92 5.45 5.05 5.64 5.46 0.40", "92 (In2Ga) 1.85 2.17 -3.91 -3.69 -4.00 -3.91 0.56", "93 (InGaZn) 1.84 2.05 5.52 5.17 5.73 5.51 0.58", "94 (InGaZn) 1.78 2.14 3.76 3.44 3.88 3.76 0.95", "95 (In2Zn) 1.96 2.08 4.31 4.00 4.48 4.28 0.57", "96 (Ga2Zn) 1.81 1.96 5.05 4.59 5.24 5.06 0.63", "97 (Ga2Zn) 1.89 1.96 3.25 3.07 3.37 3.26 0.70", "98 (InGa2) 1.85 2.15 5.31 4.85 5.52 5.32 0.31", "99 (InGaZn) 1.86 2.05 5.48 4.96 5.74 5.48 0.20", "100 (In3) 2.07 2.08 3.60 3.19 3.84 3.61 0.32", "101 (InGa2) 1.86 2.23 4.80 4.48 4.97 4.81 0.48", "102 (InGa2) 1.84 2.11 5.39 4.83 5.63 5.38 0.41", "103 (In3Ga) 1.92 2.41 -2.93 -2.76 -3.07 -2.93 0.53", "104 (InGaZn2) 1.86 2.31 3.45 3.21 3.58 3.44 0.68", "105 (InZn3) 1.90 2.27 -1.28 -1.23 -1.25 -1.26 0.63", "106 (InGaZn) 1.84 2.18 4.51 4.04 4.73 4.53 0.06", "107 (In2Ga2) 1.99 2.27 2.41 2.32 2.45 2.41 0.70", "108 (In3Ga) 1.94 2.24 2.33 2.20 2.46 2.34 0.90", "109 (In2Ga) 1.84 2.12 5.12 4.70 5.42 5.12 0.69", "110 (In2Zn) 1.94 2.07 5.61 -5.17 -5.82 5.58 0.98", "111 (In2Zn2) 2.00 2.25 -1.91 -1.76 -2.01 -1.90 0.53", "112 (In2Zn2) 1.98 2.13 -2.54 -2.23 -2.78 -2.53 0.77", "113 (In2Ga) 1.85 2.15 4.73 4.44 4.88 4.73 0.09", "114 (InGaZn) 1.79 2.11 5.24 4.78 5.50 5.24 0.46", "115 (InZn3) 1.98 2.07 2.96 2.77 3.10 2.94 0.34", "116 (In3) 2.00 2.09 5.06 4.59 5.37 5.05 0.39", "117 (Ga2Zn) 1.87 1.91 5.89 5.43 6.07 5.89 0.28", "118 (InGaZn) 1.84 2.05 4.47 4.01 4.72 4.47 0.40", "119 (GaZn2) 1.83 2.02 5.25 5.02 5.33 5.24 0.39", "120 (InGaZn) 1.85 2.12 5.05 4.70 5.21 5.06 0.34", "121 (GaZn3) 1.86 2.05 -2.78 -2.61 -2.90 -2.79 0.42", "122 (InGa2) 1.89 2.12 4.95 4.58 5.21 4.96 0.13", "123 (Ga2Zn2) 1.91 2.10 -2.98 -2.85 -3.07 -3.00 0.83", "124 (InGaZn) 1.83 2.13 3.18 -2.97 3.27 3.18 0.98", "125 (InGaZn) 1.84 2.12 3.56 3.41 3.62 3.57 0.30", "126 (In2GaZn) 1.86 2.31 -1.95 -1.76 -2.11 -1.95 0.61", "127 (In2Ga) 1.90 2.14 3.16 2.85 3.34 3.17 0.35", "128 (In3) 2.08 2.17 3.57 3.44 3.58 3.54 0.67", "129 (InGaZn) 1.82 2.17 3.91 3.61 4.02 3.91 0.89", "130 (In2Ga) 1.85 2.11 5.46 5.10 5.68 5.46 0.36", "131 (InGaZn) 1.86 2.13 5.26 4.88 5.38 5.24 0.48", "132 (In2Zn) 1.89 2.11 5.34 4.92 5.54 5.32 0.41", "133 (In2GaZn) 1.90 2.42 -3.11 -2.84 -3.28 -3.12 0.81", "134 (InGa2) 1.84 2.11 5.08 4.67 5.28 5.09 0.81", "135 (GaZn2) 1.83 1.93 4.63 4.38 4.75 4.63 0.61", "136 (InGaZn2) 1.85 2.20 -2.79 -2.62 -2.90 -2.80 0.39", "137 (InZn3) 1.98 2.12 -3.16 -3.01 -3.37 -3.13 0.68", "138 (InZn2) 1.91 2.06 5.31 4.95 5.45 5.31 0.53", "139 (In2Zn) 1.89 2.10 5.11 4.76 5.25 5.10 0.35", "140 (Ga2Zn) 1.83 2.07 -5.21 -4.91 -5.39 -5.23 0.94", "141 (In3Ga) 1.95 2.62 -3.67 -3.44 -3.80 -3.67 0.74", "142 (InGaZn) 1.88 2.06 4.83 4.47 5.00 4.83 0.63", "143 (InGaZn) 1.90 2.12 5.70 5.37 5.89 5.69 0.52", "144 (In3Zn) 1.93 2.33 1.27 1.16 1.41 1.27 0.66", "145 (In2GaZn) 1.91 2.39 -2.85 -2.77 -2.86 -2.83 0.78", "146 (In2Zn2) 1.99 2.20 -2.57 -2.32 -2.67 -2.58 0.88", "147 (GaZn2) 1.86 1.94 3.35 3.09 3.50 3.34 0.43", "148 (InGa2Zn) 1.88 2.27 -3.11 -2.89 -3.24 -3.12 0.47", "149 (In2GaZn) 1.90 2.22 -1.80 -1.71 -1.94 -1.81 0.74", "150 (In2Ga) 1.82 2.11 3.82 3.46 4.06 3.84 0.64", "151 (GaZn2) 1.76 1.97 4.69 4.39 4.84 4.69 0.92", "152 (Ga2Zn) 1.86 1.98 4.27 4.01 4.40 4.25 0.82", "153 (In2Ga) 1.85 2.14 3.28 2.91 3.54 3.29 0.54", "154 (Ga2Zn) 1.84 1.95 5.07 4.76 5.21 5.07 0.42", "155 (In2GaZn) 1.85 2.37 -2.19 -2.01 -2.34 -2.19 0.70", "156 (In2GaZn) 1.92 2.16 -1.75 -1.75 -1.77 -1.76 0.71", "157 (Ga3) 1.85 1.91 2.53 2.33 2.65 2.53 0.73", "158 (InGaZn) 1.80 2.02 4.60 4.34 4.70 4.59 0.63", "159 (In2GaZn) 1.92 2.44 -2.47 -2.27 -2.67 -2.45 0.40", "160 (InZn2) 1.87 2.04 5.42 4.87 5.66 5.42 0.51", "161 (In2Ga) 1.82 2.17 4.91 4.43 5.14 4.90 0.17", "162 (Ga2Zn) 1.83 2.06 5.45 4.96 5.64 5.44 0.45", "163 (Ga2Zn) 1.85 2.22 6.01 5.62 6.22 6.04 0.14", "164 (In2Ga) 1.83 2.25 -3.63 -3.53 -3.69 -3.63 0.85", "165 (Ga2Zn) 1.87 2.03 5.13 4.90 -5.29 5.13 0.99", "166 (InGaZn2) 1.93 2.16 -2.71 -2.63 -2.81 -2.72 0.60", "167 (InGa2) 1.82 2.27 4.61 4.23 4.82 4.64 0.71"], "mean_size_of_C_Q_MHz": {"all": {"r²SCAN": 3.96, "LAK": 3.67, "HSE06": 4.12, "semicore r²SCAN": 3.96}, "the 66 with 3 metals": {"r²SCAN": 4.65, "LAK": 4.31, "HSE06": 4.83, "semicore r²SCAN": 4.65}, "the 30 with 4 metals": {"r²SCAN": 2.44, "LAK": 2.27, "HSE06": 2.56, "semicore r²SCAN": 2.43}}}, "run_times": ["r²SCAN ground state, with core levels and field gradients, in VASP (168 atoms): 758 s on 16 vCPUs (Intel Xeon).", "LAK ground state, with core levels and field gradients, in VASP (168 atoms): 1,189 s on 16 vCPUs (Intel Xeon).", "HSE06 ground state, with core levels and field gradients, in VASP (168 atoms): 2,325 s on 16 vCPUs (Intel Xeon).", "semicore r²SCAN ground state, with core levels and field gradients, in VASP (168 atoms): 3,076 s on 16 vCPUs (Intel Xeon)."]}